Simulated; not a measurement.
{"material": "amorphous SiO₂/largely crystalline HfO₂ with an oxide layer of 50% Ac and 50% Tl, at 3.6×10¹⁴ cations/cm²", "family": "thinner and thicker dipole layers between amorphous silica and largely crystalline hafnia", "design": {"dopant": "Ac", "codopant": "Tl", "share": 50, "cations": 4}, "added_cations_1e14_per_cm2": {"Ac": 1.81, "Tl": 1.81}, "method": "Learned potentials made this structure. NEP89 quenched the two films, and PET-MAD relaxed them, and then, with every mass set to 25 u, melted the middle of the stack at 5000 K, held it at 3200 K for 4.5 ps, cooled it to 1400 K in 9 ps and then to 100 K, and relaxed it. r²SCAN at 500 eV (PAW, Γ point, dipole correction) then relaxed it for up to 12 steps, towards 0.12 eV/Å. Atoms tagged 0 stayed where the potentials put them, and those tagged 2 moved as one body. The undoped stacks' and crystalline oxides' values were calculated beforehand in the DFT code, with the same PAW files. A threshold shift is the vacuum step of a blank, which is the same stack with a layer of HfO₂, less this stack's. The blank's layer has as many cations as this one. What HSE06 adds to the blank is taken from a blank with eight. No cell was tested for whether bonds still join the silica to the hafnia.", "check_against_measurements": "At this dose the method failed its check. With La, Al and Y, mean shifts from the blank were 0.165 V off, where predicting no shift gives 0.166, though the three came out in the measured order. From the stack with no layer, which wasn't the check's zero, they were 0.05 V off. The measured values were interpolated or scaled from other doses, and the other elements and quantities are unchecked at this one. No measured shift was compared for Ac. No measured shift was compared for Tl.", "limits": "There is no silicon channel, gate metal or fixed charge, and the layer was put at the interface by hand. The potentials have no explicit long-range electrostatics. PET-MAD's energies favour large dipoles more than r²SCAN's do, so it probably exaggerates differences between layers. The slab's free faces can set its gap. The melt's height is fixed by an assumed volume for each oxide, which the added thickness mostly repeats.", "note": "This is one small glass. Its step scatters from glass to glass by 0.6 to 1.2 V, depending on the layer, so only the mean of many is a prediction. A state's shares are as the DFT code divides it among the atoms, and another division would give other shares.", "zero_of_the_shifts": "The blank only adds HfO₂ to HfO₂, which should shift nothing, yet its vacuum step lies 0.21 ± 0.05 V from that of the stack with no layer, for an unknown cause. So the zero of these shifts is unsure by about that much, and those from the blank were mostly more negative than the measured ones.", "threshold_shift_of_all_cells_V": {"mean": -0.551, "standard_error": 0.073, "cells": 127, "mean_from_the_stack_with_no_layer": -0.332}, "r2SCAN": {"vacuum_step_hafnia_less_silica_eV": -0.797, "slab_gap_eV": 4.131, "highest_filled_state_shares": {"O": 0.72, "Si": 0.0, "Hf": 0.03, "Tl": 0.23, "Ac": 0.01}, "lowest_empty_state_shares": {"O": 0.4, "Si": 0.0, "Hf": 0.59, "Tl": 0.01, "Ac": 0.0}, "threshold_shift_V": -1.068, "largest_force_left_eV_per_angstrom": 0.222, "dopants": {"Ac": {"effective_coordination_number": 5.46, "oxygen_bond_angstrom": 2.548, "share_of_its_oxygens_on_Si": 0.4, "share_of_its_oxygens_on_Hf": 0.7}, "Tl": {"effective_coordination_number": 3.39, "oxygen_bond_angstrom": 2.683, "share_of_its_oxygens_on_Si": 0.43, "share_of_its_oxygens_on_Hf": 0.57}}, "Si_O_Si_bridges": 46, "oxygens_on_one_Si": 4, "O_O_bonds": 0}, "structure_from_the_learned_potentials": {"cell_angstrom": [10.5, 10.5, 28.0], "elements": "O Si O O Si Si O O O O O Si O Si O Si O O Si O O O O Si Si O Si O Si O Si O O O Si Si O O Si O O O Si O Si O Si Si Si O O O Si Si O O O Si O O O O O O O Si O O O O O O O O O Hf Hf O O O O O O O O Hf O O O O O O O Hf O O O O O O Hf Hf O O O O Hf O Hf Hf O O O Hf Hf O O O O Hf O O O Hf O Hf O O O Hf Hf Hf O Hf O Hf O Hf Hf Hf Hf O O Hf Tl O Ac Ac O O O Tl", "tags": "10000011001001100010110110111100101010111001000100110000111000100000101021221112222212211222121221111221111112211112122111212222222222111122111111111111", "positions_angstrom": [[8.391, 9.484, 9.578], [5.124, 1.172, 6.18], [5.323, 3.706, 8.518], [8.865, 1.651, 5.883], [7.66, 2.62, 6.402], [10.136, 1.412, 6.853], [7.613, 1.318, 12.39], [3.614, 0.916, 10.103], [8.237, 4.099, 6.149], [4.528, 6.225, 8.524], [0.206, 8.637, 12.2], [8.641, 9.618, 8.01], [7.549, 8.554, 5.158], [3.419, 1.053, 12.791], [2.867, 2.353, 11.992], [0.167, 6.698, 8.544], [8.772, 8.165, 7.308], [3.753, 8.69, 8.985], [2.946, 10.071, 9.372], [9.89, 0.076, 7.731], [10.392, 4.212, 10.32], [5.025, 0.953, 12.548], [0.75, 8.021, 7.748], [9.764, 7.511, 11.489], [1.85, 8.889, 11.93], [2.434, 0.303, 8.044], [7.278, 8.739, 10.475], [8.192, 7.966, 11.573], [2.845, 2.399, 10.356], [3.293, 3.871, 9.787], [5.025, 7.752, 8.568], [9.002, 6.321, 5.34], [6.18, 1.848, 10.258], [10.246, 2.674, 7.882], [9.117, 1.969, 12.202], [6.013, 2.256, 8.715], [2.53, 10.193, 12.704], [3.163, 4.462, 7.121], [10.413, 2.733, 9.577], [1.052, 4.357, 12.872], [6.364, 9.831, 11.2], [3.552, 1.296, 5.8], [1.809, 5.321, 6.818], [4.959, 3.308, 17.304], [9.44, 5.14, 6.368], [1.423, 5.681, 8.371], [2.34, 0.419, 6.434], [10.259, 4.547, 11.957], [8.935, 7.883, 5.699], [7.305, 10.165, 7.285], [1.863, 9.429, 10.384], [9.018, 3.592, 12.446], [4.047, 4.688, 8.513], [1.264, 8.144, 6.199], [5.156, 1.198, 7.818], [0.493, 4.634, 6.098], [6.262, 7.809, 9.634], [6.291, 0.899, 11.557], [9.458, 1.824, 10.571], [9.471, 5.82, 7.845], [0.996, 1.225, 6.028], [10.416, 8.448, 5.295], [9.778, 6.086, 12.233], [2.024, 6.709, 5.952], [6.22, 2.295, 5.69], [6.49, 9.203, 6.237], [7.465, 2.416, 8.006], [5.609, 8.139, 7.093], [10.24, 7.228, 9.98], [2.268, 9.375, 5.911], [1.381, 2.118, 9.79], [5.518, 10.246, 5.502], [4.354, 5.064, 22.792], [6.007, 9.01, 15.552], [6.838, 10.313, 21.024], [8.313, 3.314, 22.411], [9.919, 6.783, 18.489], [5.641, 8.438, 19.241], [5.289, 1.538, 19.221], [1.588, 3.31, 21.025], [4.356, 8.562, 22.788], [6.835, 3.315, 21.028], [9.56, 3.322, 20.824], [4.356, 1.563, 22.789], [2.969, 8.522, 15.493], [5.723, 5.064, 21.319], [4.313, 10.316, 20.832], [10.301, 3.238, 16.761], [6.352, 4.374, 15.561], [1.588, 6.81, 21.028], [1.914, 1.558, 22.839], [9.608, 1.566, 22.777], [5.716, 6.764, 17.279], [0.474, 5.061, 21.31], [2.557, 7.544, 12.389], [7.168, 8.565, 22.84], [1.913, 5.058, 22.84], [0.13, 10.134, 16.837], [3.042, 8.559, 18.514], [2.675, 1.878, 18.904], [9.582, 3.447, 18.513], [0.478, 8.56, 21.308], [4.309, 6.816, 20.833], [5.485, 5.028, 19.216], [5.122, 10.245, 17.504], [10.045, 1.326, 13.344], [3.642, 0.166, 18.841], [0.217, 5.021, 19.203], [6.606, 8.68, 17.475], [0.478, 1.56, 21.307], [7.168, 1.563, 22.838], [10.232, 1.539, 19.064], [7.596, 3.03, 18.045], [9.563, 10.189, 18.549], [3.735, 3.558, 18.864], [1.914, 8.562, 22.839], [3.404, 1.334, 14.399], [6.837, 6.813, 21.029], [1.59, 10.311, 21.022], [6.629, 4.865, 17.449], [0.612, 7.078, 16.921], [8.477, 8.235, 18.077], [9.606, 5.066, 22.784], [6.34, 1.562, 17.496], [9.608, 8.562, 22.78], [8.314, 6.812, 22.412], [4.308, 3.319, 20.834], [9.561, 6.815, 20.823], [7.166, 5.063, 22.842], [3.059, 3.31, 22.418], [8.314, 10.312, 22.409], [5.725, 1.563, 21.317], [9.564, 10.314, 20.823], [3.06, 10.31, 22.415], [0.333, 8.638, 19.138], [4.58, 3.24, 15.181], [2.766, 0.204, 16.883], [4.254, 6.854, 18.765], [3.06, 6.81, 22.418], [5.726, 8.564, 21.317], [1.665, 8.768, 17.007], [8.494, 5.43, 17.891], [2.994, 5.34, 18.489], [4.32, 10.127, 15.596], [6.658, 5.663, 13.525], [5.625, 1.42, 15.609], [2.457, 5.806, 14.082], [1.028, 1.905, 15.46], [7.739, 0.122, 17.686], [2.714, 3.685, 15.65], [4.39, 4.573, 13.713], [8.567, 9.843, 14.334]]}, "structure_after_r2SCAN": {"cell_angstrom": [10.5, 10.5, 28.0], "elements": "O Si O O Si Si O O O O O Si O Si O Si O O Si O O O O Si Si O Si O Si O Si O O O Si Si O O Si O O O Si O Si O Si Si Si O O O Si Si O O O Si O O O O O O O Si O O O O O O O O O Hf Hf O O O O O O O O Hf O O O O O O O Hf O O O O O O Hf Hf O O O O Hf O Hf Hf O O O Hf Hf O O O O Hf O O O Hf O Hf O O O Hf Hf Hf O Hf O Hf O Hf Hf Hf Hf O O Hf Tl O Ac Ac O O O Tl", "tags": "10000011001001100010110110111100101010111001000100110000111000100000101021221112222212211222121221111221111112211112122111212222222222111122111111111111", "positions_angstrom": [[8.378, 9.475, 9.578], [5.124, 1.172, 6.18], [5.323, 3.706, 8.518], [8.865, 1.651, 5.883], [7.66, 2.62, 6.402], [10.136, 1.412, 6.853], [7.452, 1.406, 12.387], [3.571, 0.929, 10.078], [8.237, 4.099, 6.149], [4.528, 6.225, 8.524], [0.068, 8.774, 12.129], [8.641, 9.618, 8.01], [7.549, 8.554, 5.158], [3.26, 1.248, 12.666], [2.845, 2.55, 11.832], [0.167, 6.698, 8.544], [8.772, 8.165, 7.308], [3.753, 8.69, 8.985], [2.929, 10.062, 9.369], [9.89, 0.076, 7.731], [10.476, 4.189, 10.41], [4.848, 0.879, 12.498], [0.75, 8.021, 7.748], [9.753, 7.523, 11.474], [1.723, 9.048, 11.944], [2.434, 0.303, 8.044], [7.27, 8.722, 10.483], [8.154, 7.853, 11.526], [2.78, 2.413, 10.23], [3.216, 3.882, 9.685], [5.025, 7.752, 8.568], [9.002, 6.321, 5.34], [6.099, 1.817, 10.25], [10.246, 2.674, 7.882], [8.933, 2.063, 12.118], [6.013, 2.256, 8.715], [2.305, 10.434, 12.656], [3.163, 4.462, 7.121], [10.369, 2.746, 9.585], [0.818, 4.202, 13.149], [6.368, 9.817, 11.222], [3.552, 1.296, 5.8], [1.809, 5.321, 6.818], [4.895, 3.919, 16.981], [9.44, 5.14, 6.368], [1.423, 5.681, 8.371], [2.34, 0.419, 6.434], [10.212, 4.524, 12.041], [8.935, 7.883, 5.699], [7.305, 10.165, 7.285], [1.823, 9.453, 10.363], [8.841, 3.687, 12.334], [4.047, 4.688, 8.513], [1.264, 8.144, 6.199], [5.156, 1.198, 7.818], [0.493, 4.634, 6.098], [6.252, 7.815, 9.625], [6.174, 0.879, 11.568], [9.309, 1.886, 10.494], [9.471, 5.82, 7.845], [0.996, 1.225, 6.028], [10.416, 8.448, 5.295], [9.984, 6.147, 12.292], [2.024, 6.709, 5.952], [6.22, 2.295, 5.69], [6.49, 9.203, 6.237], [7.465, 2.416, 8.006], [5.609, 8.139, 7.093], [10.233, 7.218, 9.974], [2.268, 9.375, 5.911], [1.309, 2.05, 9.749], [5.518, 10.246, 5.502], [4.081, 5.691, 22.387], [5.851, 9.558, 15.185], [6.566, 10.94, 20.62], [8.04, 3.94, 22.006], [9.713, 7.376, 18.085], [5.435, 9.062, 18.853], [5.077, 2.137, 18.829], [1.316, 3.937, 20.621], [4.083, 9.189, 22.384], [6.563, 3.941, 20.624], [9.288, 3.949, 20.419], [4.084, 2.19, 22.384], [2.874, 8.962, 15.339], [5.451, 5.691, 20.914], [4.041, 10.942, 20.427], [10.178, 3.99, 16.366], [6.092, 5.077, 15.163], [1.316, 7.437, 20.623], [1.641, 2.185, 22.434], [9.336, 2.192, 22.373], [5.542, 7.384, 16.899], [0.202, 5.688, 20.906], [2.408, 7.753, 12.515], [6.895, 9.192, 22.435], [1.64, 5.685, 22.436], [-0.104, 10.681, 16.44], [2.828, 9.169, 18.25], [2.472, 2.496, 18.516], [9.396, 4.077, 18.087], [0.205, 9.186, 20.904], [4.037, 7.442, 20.428], [5.243, 5.664, 18.814], [4.937, 10.829, 17.133], [9.908, 1.412, 13.203], [3.442, 0.786, 18.461], [0.018, 5.652, 18.815], [6.433, 9.282, 17.11], [0.206, 2.186, 20.903], [6.896, 2.189, 22.434], [10.028, 2.155, 18.646], [7.446, 3.636, 17.59], [9.352, 10.797, 18.159], [3.49, 4.192, 18.374], [1.641, 9.188, 22.434], [3.21, 1.766, 14.197], [6.565, 7.44, 20.624], [1.318, 10.938, 20.618], [6.434, 5.475, 17.047], [0.421, 7.637, 16.486], [8.294, 8.838, 17.698], [9.334, 5.693, 22.38], [6.17, 2.159, 17.13], [9.336, 9.189, 22.375], [8.041, 7.438, 22.008], [4.036, 3.946, 20.429], [9.288, 7.441, 20.419], [6.894, 5.69, 22.437], [2.786, 3.936, 22.013], [8.042, 10.939, 22.004], [5.453, 2.19, 20.913], [9.291, 10.941, 20.419], [2.788, 10.936, 22.01], [0.139, 9.241, 18.721], [4.398, 3.832, 14.917], [2.527, 0.712, 16.557], [4.064, 7.474, 18.363], [2.788, 7.436, 22.013], [5.454, 9.191, 20.912], [1.477, 9.351, 16.738], [8.3, 6.048, 17.502], [2.786, 6.004, 18.004], [4.148, 10.62, 15.28], [5.566, 6.959, 13.482], [5.484, 2.027, 15.267], [1.823, 6.185, 14.371], [0.848, 2.369, 15.198], [7.549, 0.709, 17.325], [2.625, 4.102, 15.762], [3.843, 5.221, 13.637], [8.767, 9.924, 14.26]]}, "run_times": ["melt and quench of 2 cells with the learned potential PET-MAD, 64 runs (152 atoms): 2,760 to 8,044 s each on 4 vCPUs (AMD EPYC).", "r²SCAN relaxation, 127 runs (152 atoms): 263 to 1,882 s each on 16 vCPUs (AMD EPYC, Intel Xeon).", "HSE06 single point, 4 runs (152 atoms): 665 to 1,235 s each on 16 vCPUs (AMD EPYC, Intel Xeon)."]}